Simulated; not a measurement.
{"series": "(EtCp)* → cyclo[C(CHCH3)CHCHCHCH]* + H* (EtCp is ethylcyclopentadienyl, C7H9), on the clean faces of conductors", "what_changes": "the face", "about": "These values are gathered from the members' own records, and the series may have further members that aren't given here. A pair of members is compared in the methods that have both. The methods disagree on it if two put it in opposite orders, each by more than any stated margin, and it's otherwise too close to tell if one is within that margin. Signs are counted likewise. A percentage is null where the mean size is within the margin. Agreement between methods doesn't show that they're right.", "quantities": [{"quantity": "the reaction's energy, in eV", "methods_and_checks": ["Plane-wave PAW DFT. rev-vdW-DF2 made the structures and vibrations, from starts that learned potentials proposed, and r²SCAN+rVV10, optB88-vdW and RPBE are single points on those structures. optB88-vdW is close kin to rev-vdW-DF2, so their agreement shows little, and RPBE has no dispersion, so it binds large fragments too weakly. A star marks what is adsorbed. Each fragment is alone in its cell on a clean face, where a film that grows is crowded and rough. Energies are electronic, with no zero-point energy unless they say so. Against 9 binding energies of H, O and small molecules on Ru, Rh and Ir, derived from measurements, the mean absolute error was 0.33 eV (29% of the mean size) in rev-vdW-DF2, 0.49 (43%) in r²SCAN+rVV10, 0.33 (29%) in optB88-vdW and 0.29 (25%) in RPBE. In rev-vdW-DF2, all of them were too strong. RPBE's error is mostly that of NH₃ and two alkanes, which it binds too weakly or not at all. In rev-vdW-DF2, 7 differences between them of over 0.2 eV (0.61 on average) were 25% off, and 100% had the right sign. So rev-vdW-DF2 missed our pass mark (0.2 eV and 25%, with differences under 50% off and 85% right in sign). Trends between faces are barely tested. No measured case had a halogen, a precursor or a large ligand, or was on Mo or a compound."], "members": [{"member": "Co(0001)", "rev-vdW-DF2": -0.19, "r²SCAN+rVV10": -0.1, "optB88-vdW": -0.15, "RPBE": 0.15}, {"member": "CoAl(110)", "rev-vdW-DF2": -0.46, "r²SCAN+rVV10": -0.66, "optB88-vdW": -0.36, "RPBE": -0.24}, {"member": "CoSi₂(110)", "rev-vdW-DF2": -0.24, "r²SCAN+rVV10": -0.39, "optB88-vdW": -0.23, "RPBE": 0.2}, {"member": "CoSi₂(111)", "rev-vdW-DF2": -0.06, "r²SCAN+rVV10": -0.17, "optB88-vdW": -0.06, "RPBE": 0.11}, {"member": "CsCl-type RuSi(110)", "rev-vdW-DF2": 0.29, "r²SCAN+rVV10": 0.32, "optB88-vdW": 0.29, "RPBE": 0.25}, {"member": "Ir(111)", "rev-vdW-DF2": -0.56, "r²SCAN+rVV10": -0.69, "optB88-vdW": -0.5, "RPBE": -0.36}, {"member": "Ir(211)", "rev-vdW-DF2": -0.53, "r²SCAN+rVV10": -0.69, "optB88-vdW": -0.46, "RPBE": -0.24}, {"member": "IrAl(110)", "rev-vdW-DF2": -0.41, "r²SCAN+rVV10": -0.58, "optB88-vdW": -0.3, "RPBE": -0.27}, {"member": "IrSi(011)", "rev-vdW-DF2": -0.13, "r²SCAN+rVV10": -0.27, "optB88-vdW": -0.06, "RPBE": 0.19}, {"member": "Mo(110)", "rev-vdW-DF2": -0.65, "r²SCAN+rVV10": -0.78, "optB88-vdW": -0.57, "RPBE": -0.25}, {"member": "Ni(111)", "rev-vdW-DF2": -0.3, "r²SCAN+rVV10": -0.27, "optB88-vdW": -0.25, "RPBE": 0.04}, {"member": "NiAl(100)", "rev-vdW-DF2": -0.29, "r²SCAN+rVV10": -0.37, "optB88-vdW": -0.29, "RPBE": -0.16}, {"member": "NiAl(110)", "rev-vdW-DF2": 0.2, "r²SCAN+rVV10": 0.15, "optB88-vdW": 0.2, "RPBE": 0.45}, {"member": "NiSi(010)", "rev-vdW-DF2": -0.48, "r²SCAN+rVV10": -0.67, "optB88-vdW": -0.46, "RPBE": -0.29}, {"member": "NiSi(111)", "rev-vdW-DF2": 0.12, "r²SCAN+rVV10": 0.09, "optB88-vdW": 0.08, "RPBE": 0.12}, {"member": "NiSi₂(111)", "rev-vdW-DF2": -0.36, "r²SCAN+rVV10": -0.5, "optB88-vdW": -0.33, "RPBE": -0.09}, {"member": "Ni₂Al₃(10-11)", "rev-vdW-DF2": -0.3, "r²SCAN+rVV10": -0.39, "optB88-vdW": -0.3, "RPBE": -0.19}, {"member": "Rh(100)", "rev-vdW-DF2": -0.44, "r²SCAN+rVV10": -0.57, "optB88-vdW": -0.4, "RPBE": -0.15}, {"member": "Rh(111)", "rev-vdW-DF2": -0.46, "r²SCAN+rVV10": -0.56, "optB88-vdW": -0.39, "RPBE": -0.27}, {"member": "Rh(211)", "rev-vdW-DF2": -0.36, "r²SCAN+rVV10": -0.47, "optB88-vdW": -0.31, "RPBE": -0.02}, {"member": "Ru(0001)", "rev-vdW-DF2": -0.63, "r²SCAN+rVV10": -0.68, "optB88-vdW": -0.57, "RPBE": -0.48}, {"member": "Ru(10-11)", "rev-vdW-DF2": -0.62, "r²SCAN+rVV10": -0.72, "optB88-vdW": -0.56, "RPBE": -0.52}, {"member": "RuAl(100)", "rev-vdW-DF2": -0.32, "r²SCAN+rVV10": -0.14, "optB88-vdW": -0.37, "RPBE": -0.14}, {"member": "δ-Ni₂Si(100)", "rev-vdW-DF2": -0.07, "r²SCAN+rVV10": -0.08, "optB88-vdW": 0.04, "RPBE": 0.12}], "agreement": {"margin": 0.05, "all methods but RPBE": {"on_each_member's_sign": {"agree": 23, "disagree": 0, "too_close_to_tell": 1}, "on_each_pair's_order": {"agree": 213, "disagree": 10, "too_close_to_tell": 53}}, "all methods": {"on_each_member's_sign": {"agree": 17, "disagree": 5, "too_close_to_tell": 2}, "on_each_pair's_order": {"agree": 190, "disagree": 25, "too_close_to_tell": 61}}, "r²SCAN+rVV10 against rev-vdW-DF2": {"on_each_member's_sign": {"agree": 24, "disagree": 0}, "on_each_pair's_order": {"agree": 228, "disagree": 5, "too_close_to_tell": 43}, "mean_difference": -0.0808, "mean_absolute_difference_as_percent_of_the_mean_size": 30.7, "mean_absolute_difference_in_changes_between_members_as_percent_of_their_mean_size": 34.4}, "optB88-vdW against rev-vdW-DF2": {"on_each_member's_sign": {"agree": 23, "disagree": 0, "too_close_to_tell": 1}, "on_each_pair's_order": {"agree": 231, "disagree": 1, "too_close_to_tell": 44}, "mean_difference": 0.0392, "mean_absolute_difference_as_percent_of_the_mean_size": 13.2, "mean_absolute_difference_in_changes_between_members_as_percent_of_their_mean_size": 17.2}, "RPBE against rev-vdW-DF2": {"on_each_member's_sign": {"agree": 17, "disagree": 5, "too_close_to_tell": 2}, "on_each_pair's_order": {"agree": 214, "disagree": 12, "too_close_to_tell": 50}, "mean_difference": 0.217, "mean_absolute_difference_as_percent_of_the_mean_size": 62.5, "mean_absolute_difference_in_changes_between_members_as_percent_of_their_mean_size": 46.4}}}, {"quantity": "the barrier, as the rise from the reactants to the highest of them, the top and the products, in eV", "methods_and_checks": ["Plane-wave PAW DFT. rev-vdW-DF2 made the structures and vibrations, from starts that learned potentials proposed, and r²SCAN+rVV10, optB88-vdW and RPBE are single points on those structures. optB88-vdW is close kin to rev-vdW-DF2, so their agreement shows little, and RPBE has no dispersion, so it binds large fragments too weakly. A star marks what is adsorbed. Each fragment is alone in its cell on a clean face, where a film that grows is crowded and rough. Energies are electronic, with no zero-point energy unless they say so. Against 15 barriers of small molecules on Ru, Rh, Ir and NiAl, derived from measurements (three are those of functionals that match molecular beams, one of them RPBE), the mean absolute error was 0.41 eV (46% of the mean size) in rev-vdW-DF2, 0.50 (55%) in r²SCAN+rVV10, 0.35 (39%) in optB88-vdW and 0.16 (18%) in RPBE. On average rev-vdW-DF2 put the 7 from the gas 0.56 eV (77%) too low, the 5 splittings on the surface 0.29 eV (31%) too low and the 3 recombinations 0.28 eV (22%) too high. In rev-vdW-DF2, 29 differences between them of over 0.2 eV (0.87 on average) were 58% off, and 86% had the right sign. So rev-vdW-DF2 missed our pass mark (0.2 eV and 25%, with differences under 50% off and 85% right in sign). RPBE met it. Trends between faces are barely tested. No measured case had a halogen, a precursor or a large ligand, or was on Mo or a silicide."], "members": [{"member": "Co(0001)", "rev-vdW-DF2": 0.44, "r²SCAN+rVV10": 0.54, "optB88-vdW": 0.52, "RPBE": 0.73}, {"member": "CoAl(110)", "rev-vdW-DF2": 0.25, "r²SCAN+rVV10": 0.15, "optB88-vdW": 0.34, "RPBE": 0.49}, {"member": "CoSi₂(110)", "rev-vdW-DF2": 0.14, "r²SCAN+rVV10": 0.07, "optB88-vdW": 0.19, "RPBE": 0.58}, {"member": "CoSi₂(111)", "rev-vdW-DF2": 0.93, "r²SCAN+rVV10": 0.94, "optB88-vdW": 0.95, "RPBE": 1.12}, {"member": "CsCl-type RuSi(110)", "rev-vdW-DF2": 0.56, "r²SCAN+rVV10": 0.62, "optB88-vdW": 0.56, "RPBE": 0.57}, {"member": "Ir(111)", "rev-vdW-DF2": 0.42, "r²SCAN+rVV10": 0.35, "optB88-vdW": 0.51, "RPBE": 0.56}, {"member": "Ir(211)", "rev-vdW-DF2": 0.4, "r²SCAN+rVV10": 0.42, "optB88-vdW": 0.37, "RPBE": 0.46}, {"member": "IrAl(110)", "rev-vdW-DF2": 0.23, "r²SCAN+rVV10": 0.16, "optB88-vdW": 0.32, "RPBE": 0.4}, {"member": "IrSi(011)", "rev-vdW-DF2": 0.35, "r²SCAN+rVV10": 0.31, "optB88-vdW": 0.49, "RPBE": 0.76}, {"member": "Mo(110)", "rev-vdW-DF2": 0.12, "r²SCAN+rVV10": 0.1, "optB88-vdW": 0.17, "RPBE": 0.35}, {"member": "Ni(111)", "rev-vdW-DF2": 0.35, "r²SCAN+rVV10": 0.36, "optB88-vdW": 0.43, "RPBE": 0.65}, {"member": "NiAl(100)", "rev-vdW-DF2": 0.81, "r²SCAN+rVV10": 0.94, "optB88-vdW": 0.79, "RPBE": 0.93}, {"member": "NiAl(110)", "rev-vdW-DF2": 0.8, "r²SCAN+rVV10": 0.82, "optB88-vdW": 0.84, "RPBE": 0.95}, {"member": "NiSi(010)", "rev-vdW-DF2": 0.74, "r²SCAN+rVV10": 0.74, "optB88-vdW": 0.73, "RPBE": 0.8}, {"member": "NiSi(111)", "rev-vdW-DF2": 1.3, "r²SCAN+rVV10": 1.44, "optB88-vdW": 1.36, "RPBE": 1.44}, {"member": "NiSi₂(111)", "rev-vdW-DF2": 0.75, "r²SCAN+rVV10": 0.72, "optB88-vdW": 0.8, "RPBE": 0.98}, {"member": "Ni₂Al₃(10-11)", "rev-vdW-DF2": 1.02, "r²SCAN+rVV10": 1.11, "optB88-vdW": 1.03, "RPBE": 1.13}, {"member": "Rh(100)", "rev-vdW-DF2": 0.23, "r²SCAN+rVV10": 0.17, "optB88-vdW": 0.3, "RPBE": 0.46}, {"member": "Rh(111)", "rev-vdW-DF2": 0.34, "r²SCAN+rVV10": 0.31, "optB88-vdW": 0.43, "RPBE": 0.48}, {"member": "Rh(211)", "rev-vdW-DF2": 0.36, "r²SCAN+rVV10": 0.31, "optB88-vdW": 0.44, "RPBE": 0.5}, {"member": "Ru(0001)", "rev-vdW-DF2": 0.17, "r²SCAN+rVV10": 0.17, "optB88-vdW": 0.24, "RPBE": 0.24}, {"member": "Ru(10-11)", "rev-vdW-DF2": 0.0, "r²SCAN+rVV10": 0.0, "optB88-vdW": 0.07, "RPBE": 0.06}, {"member": "RuAl(100)", "rev-vdW-DF2": 1.01, "r²SCAN+rVV10": 1.04, "optB88-vdW": 1.08, "RPBE": 1.28}, {"member": "δ-Ni₂Si(100)", "rev-vdW-DF2": 0.55, "r²SCAN+rVV10": 0.54, "optB88-vdW": 0.67, "RPBE": 0.76}], "agreement": {"margin": 0.05, "all methods but RPBE": {"on_each_member's_sign": {"agree": 23, "disagree": 0, "too_close_to_tell": 1}, "on_each_pair's_order": {"agree": 236, "disagree": 6, "too_close_to_tell": 34}}, "all methods": {"on_each_member's_sign": {"agree": 23, "disagree": 0, "too_close_to_tell": 1}, "on_each_pair's_order": {"agree": 216, "disagree": 20, "too_close_to_tell": 40}}, "r²SCAN+rVV10 against rev-vdW-DF2": {"on_each_member's_sign": {"agree": 23, "disagree": 0, "too_close_to_tell": 1}, "on_each_pair's_order": {"agree": 243, "disagree": 0, "too_close_to_tell": 33}, "mean_difference": 0.0025, "mean_absolute_difference_as_percent_of_the_mean_size": 9.5, "mean_absolute_difference_in_changes_between_members_as_percent_of_their_mean_size": 18.9}, "optB88-vdW against rev-vdW-DF2": {"on_each_member's_sign": {"agree": 23, "disagree": 0, "too_close_to_tell": 1}, "on_each_pair's_order": {"agree": 245, "disagree": 1, "too_close_to_tell": 30}, "mean_difference": 0.0567, "mean_absolute_difference_as_percent_of_the_mean_size": 12.1, "mean_absolute_difference_in_changes_between_members_as_percent_of_their_mean_size": 12.7}, "RPBE against rev-vdW-DF2": {"on_each_member's_sign": {"agree": 23, "disagree": 0, "too_close_to_tell": 1}, "on_each_pair's_order": {"agree": 224, "disagree": 11, "too_close_to_tell": 41}, "mean_difference": 0.184, "mean_absolute_difference_as_percent_of_the_mean_size": 35.9, "mean_absolute_difference_in_changes_between_members_as_percent_of_their_mean_size": 31.6}}}]}